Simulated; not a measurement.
{"formula": "Cu7Ag", "space_group": "I4/mmm", "property": "shifts of the vibrations at Γ with pressure", "method": {"name": "harmonic modes at Γ, from force constants by perturbation theory in r²SCAN, in cells with 2% less and more volume, with the shape and atoms relaxed", "program": "The DFT code, with our own scripts for the modes and their slopes", "known_error": "In our only test on a metal, Sb, the slope was nearly twice the measured one, while in 14 insulators without moments, half of 62 measured slopes, all under 10 cm⁻¹ per GPa, were met within 0.4."}, "notes": ["A Grüneisen parameter is −d ln ν/d ln V, and a slope is that times the frequency over the bulk modulus, both at zero pressure and 0 K.", "In our tests, two codes' Grüneisen parameters differed by up to 0.15 for lines above 170 cm⁻¹, and mostly by up to 0.4 for those from 90 to 150, and none under 90 was compared. For a line near 90 cm⁻¹ that pressure softens fast, they were −5.9 and −4.4.", "In our tests on 20 non-magnetic metals in r²SCAN, 1.5 times the k-points along each axis changed the highest line's Grüneisen parameter by 3% or less in 18, and by 10 and 14% in the other two.", "The k-points can move a metal's low modes far: in our tests a denser mesh raised one by half in one metal, and made a large imaginary one real in another."], "caution": "Some of these results are doubtful; see the notes after them.", "values": {"highest_mode_slope_cm-1_per_GPa": 3.6, "highest_mode_gruneisen_parameter": 2.29, "least_gruneisen_parameter_of_modes_from_50_cm-1": 1.96, "modes": [{"frequency_cm-1": 106, "symmetry": "Eu", "allowed_in": "infrared", "gruneisen_parameter": 2.2, "slope_cm-1_per_GPa": 1.6, "kinetic_energy_and_motion": "Cu 59%, Ag 41%"}, {"frequency_cm-1": 116, "symmetry": "A2u", "allowed_in": "infrared", "gruneisen_parameter": 3.0, "slope_cm-1_per_GPa": 2.3, "kinetic_energy_and_motion": "Cu 78%, Ag 22%"}, {"frequency_cm-1": 122, "symmetry": "Eg", "allowed_in": "Raman", "gruneisen_parameter": 2.0, "slope_cm-1_per_GPa": 1.6, "kinetic_energy_and_motion": "Cu 100%"}, {"frequency_cm-1": 163, "symmetry": "Eg", "allowed_in": "Raman", "gruneisen_parameter": 2.3, "slope_cm-1_per_GPa": 2.5, "kinetic_energy_and_motion": "Cu 100%"}, {"frequency_cm-1": 170, "symmetry": "A2u", "allowed_in": "infrared", "gruneisen_parameter": 2.28, "slope_cm-1_per_GPa": 2.5, "kinetic_energy_and_motion": "Cu 50%, Ag 50%"}, {"frequency_cm-1": 171, "symmetry": "Eu", "allowed_in": "infrared", "gruneisen_parameter": 1.98, "slope_cm-1_per_GPa": 2.2, "kinetic_energy_and_motion": "Cu 96%"}, {"frequency_cm-1": 172, "symmetry": "B2u", "allowed_in": "neither Raman nor infrared", "gruneisen_parameter": 2.15, "slope_cm-1_per_GPa": 2.4, "kinetic_energy_and_motion": "Cu 100%"}, {"frequency_cm-1": 174, "symmetry": "B1g", "allowed_in": "Raman", "gruneisen_parameter": 2.1, "slope_cm-1_per_GPa": 2.4, "kinetic_energy_and_motion": "Cu 100%"}, {"frequency_cm-1": 178, "symmetry": "A1g", "allowed_in": "Raman", "gruneisen_parameter": 1.96, "slope_cm-1_per_GPa": 2.3, "kinetic_energy_and_motion": "Cu 100%"}, {"frequency_cm-1": 183, "symmetry": "A1g", "allowed_in": "Raman", "gruneisen_parameter": 2.27, "slope_cm-1_per_GPa": 2.7, "kinetic_energy_and_motion": "Cu 100%"}, {"frequency_cm-1": 188, "symmetry": "Eu", "allowed_in": "infrared", "gruneisen_parameter": 2.16, "slope_cm-1_per_GPa": 2.7, "kinetic_energy_and_motion": "Cu 98%"}, {"frequency_cm-1": 229, "symmetry": "Eu", "allowed_in": "infrared", "gruneisen_parameter": 2.36, "slope_cm-1_per_GPa": 3.5, "kinetic_energy_and_motion": "Cu 66%, Ag 34%"}, {"frequency_cm-1": 229, "symmetry": "Eg", "allowed_in": "Raman", "gruneisen_parameter": 2.39, "slope_cm-1_per_GPa": 3.6, "kinetic_energy_and_motion": "Cu 100%"}, {"frequency_cm-1": 242, "symmetry": "A2u", "allowed_in": "infrared", "gruneisen_parameter": 2.29, "slope_cm-1_per_GPa": 3.6, "kinetic_energy_and_motion": "Cu 91%"}], "bulk_modulus_GPa": 152, "percent_change_of_axes_for_1_percent_of_volume": {"a": 0.33, "c": 0.34}}, "structure": {"cell": {"a": 3.659, "c": 14.571}, "sites": [["Cu", "2a", 0, 0, 0], ["Cu", "4e", 0, 0, 0.2501], ["Cu", "8g", 0, 0.5, 0.1314], ["Ag", "2b", 0, 0, 0.5]], "relaxed_in": "r²SCAN", "starting_structure": "a calculated one from the Open Quantum Materials Database"}, "ground_state": {"method": "r²SCAN", "program": "dft", "energy_above_hull_meV_per_atom": 55, "magnetic_order": "none"}, "notes_on_the_results": {"notes": ["If it's really a metal, free electrons largely hide the infrared lines.", "A separate calculation of its harmonic spectrum, by frozen waves, found no imaginary mode at its own wavevectors."]}, "run_times": {"this_property": ["r²SCAN relaxation in a fixed cell, 5 runs (8 atoms, 1,125 k-points): from 6 s to 14 s (both of those: 3 steps) on 16 vCPUs, summing to 47 s.", "r²SCAN DFPT Γ-point phonons with their ground state, 3 runs (8 atoms, 1,125 k-points): 34 to 50 min each on 16 vCPUs (Intel Xeon), summing to 2.2 h.", "Together these used 36 vCPU-hours."]}}